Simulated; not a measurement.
{"property": "hyperfine couplings of a paramagnetic defect, as ESR and ENDOR would see them", "host": "zinc-blende GaP", "formula": "GaP", "defect": "N on a site of P next to a vacancy of Ga", "symbol": "N_P–v_Ga", "charge": -2, "spin_S": "1/2", "method": "Every coupling is calculated by DFT, and not measured, in the plane-wave PAW program VASP 6.6.1 (a patched build), with the tensors as in Szász, Hornos, Marsman and Gali (Phys. Rev. B 88, 075202). Each is under its method's name: the screened hybrid HSE06; DD-PBE0, an unscreened hybrid with a share of 1/ε∞ = 0.107 of exact exchange (with ε∞ from r²SCAN in our DFT code); the meta-GGA r²SCAN; or the GGA PBEsol. With less exact exchange a trapped carrier tends to spread further. The cell has 216 sites, on r²SCAN's lattice from our DFT code, with one mean-value k-point, a cutoff of 400 eV and the PAW files Ga_GW, N and P_GW. The starting structure and the spin came from an earlier search over sites, shapes and spins, in r²SCAN and HSE06 in our DFT code. That state was first relaxed more tightly in HSE06 in that program. HSE06 relaxed it at that spin, aiming at forces under 0.05 eV/Å. Each method was then made self-consistent at that one structure and spin, from HSE06's orbitals. To show the one k-point's error, which is probably smaller in the hybrids, PBEsol was also run on a 2×2×2 Monkhorst–Pack mesh. The contact term includes VASP's perturbative term for the core's polarisation at N, which VASP finds with a GGA's potential in every method. It leaves out the frozen core's polarisation at Ga and P. No quadrupole coupling is given for Ga, as the field gradient there depends too much on the PAW file or on spin–orbit coupling. The calculation is scalar-relativistic, with no spin–orbit coupling, and so has no g shift and no orbital term. It has no vibrations either. Nuclear spins, moments and abundances are from EasySpin's table, after Stone (IAEA INDC(NDS)-0658 and 0650).", "lab_check": "For nuclei other than transition-metal guests' own, the method passed its check against 73 measured couplings of 45 centres: HSE06's median error in a coupling's size was 7%, with 65 within 30%. DD-PBE0's was 7%, r²SCAN's 10% and PBEsol's 19%. HSE06's median error in 16 measured quadrupole couplings' sizes was 8%, and 58 of 71 centres had the point group of their source's model. Signs weren't checked, and many of the measured values were read from abstracts or from others' tables. Another 8 measured centres have no finished calculation.", "known_error": "In tests in HSE06 on a few centres, the largest coupling of the atom with the most spin changed by up to 7% in a cell twice as large (5 centres, in SiC, AlN, Si₃N₄ and HfO₂), by up to 3% with a higher cutoff and finer grids (9 centres), and by under 1% when relaxed further (10). In the first two of those tests, weaker couplings changed by up to 11% and 6%. All of those were at the Γ point. For five more centres in smaller cells of InGaZnO₄, In₂O₃ and ZnO, three of them at a mean-value point, the higher cutoff and finer grids changed none by over 4%. In narrower gaps the spin reaches further, and the errors are larger: for Se⁺ in Si, in PBEsol, 512 sites on a mesh changed the nearest Si's coupling by about 20%, and a weaker one by over a factor of two. Each PAW file was tested on a few small radicals or free ions, against all-electron X2C in PySCF in the same functional, with the coupling's operator by our own code. Each isotope below has VASP's error in a for the worst test with s-like spin, and for the worst with pure p or d spin, whose a comes from polarisation alone, where there was such a test. Those errors are percentages of the all-electron HSE06 value, and a positive one lies on the side away from zero. With p or d spin, much of r²SCAN's and PBEsol's difference from HSE06 in a is this error in the core's treatment, so b and the atoms' spins compare the functionals more fairly. The field gradients weren't tested in that way. Quadrupole couplings of B, Zn, Ga, Ge and In may be somewhat off. Searching 61 defects again, with three times the random moves, found a lower state at 7 of their 183 stable charges (4%).", "definitions": "Couplings are for H = S·A·I, with the state's whole spin S, and include the sign of the isotope's magnetic moment. The isotropic part a is the contact term. The axial part b is half of the dipolar principal value of largest size, so an axial tensor has a + 2b along its axis and a − b across it. At g = 2, 28.0 MHz splits a line by 1 mT. Vzz is the electric field gradient's principal value of largest size, and η is |Vxx − Vyy|/|Vzz|. In the methods other than HSE06, b and Vzz are from the principal values whose axes lie nearest to HSE06's. An atom's spin is the net spin, in electrons, of all the space that is nearer to it than to any other atom, so a vacancy's is shared among its neighbours. The parts by angular momentum are those within its PAW sphere, which misses much of a diffuse orbital and can take in some of a neighbour's. Places are in Å from the defect's middle. They and the axes are in the Cartesian frame of the primitive cell below. A small v is a vacancy.", "notes": ["The energy changes little in HSE06 as the spin is shared otherwise among its atoms, so a real centre may share it otherwise, or show an average."], "structure_in_HSE06": {"in_words": "One N lies 0.40 Å from a 4-fold site of P, with 3 Ga at 1.91 Å. A 4-fold site of Ga is empty, 2.76 Å from the N.", "atoms_as_element_x_y_z_spin": ["N 0.80 -0.80 -0.80 0.00", "Ga -0.53 -1.75 -1.78 0.00", "Ga 1.78 -1.75 0.53 0.00", "Ga 1.76 0.54 -1.76 0.00", "P 0.39 1.99 2.06 0.05", "P -2.06 1.99 -0.40 0.05", "P -2.18 -0.54 2.19 0.63"]}, "spin_on_all_atoms_by_element": {"HSE06": {"Ga": 0.08, "N": 0.0, "P": 0.92}, "DD-PBE0": {"Ga": 0.09, "N": 0.01, "P": 0.9}, "r²SCAN": {"Ga": 0.08, "N": 0.01, "P": 0.92}, "PBEsol": {"Ga": 0.12, "N": 0.01, "P": 0.88}, "PBEsol on the mesh": {"Ga": 0.12, "N": 0.01, "P": 0.87}}, "isotopes": {"¹⁴N": {"I": "1", "γ/2π_MHz/T": 3.078, "Q_barn": 0.02044, "natural_abundance_percent": 99.632, "tests_on_radicals": {"with s-like spin": {"all_electron_a_in_HSE06_MHz": 127, "VASP's_error_percent": {"HSE06": 2, "r²SCAN": 13, "PBEsol": 5}}, "with pure p spin": {"all_electron_a_in_HSE06_MHz": 26.2, "VASP's_error_percent": {"HSE06": 6, "r²SCAN": 67, "PBEsol": 22}}, "VASP's_error_in_b_in_HSE06_percent": 3}}, "³¹P": {"I": "1/2", "γ/2π_MHz/T": 17.251, "natural_abundance_percent": 100.0, "tests_on_radicals": {"with s-like spin": {"all_electron_a_in_HSE06_MHz": 1159, "VASP's_error_percent": {"HSE06": 2, "r²SCAN": -4, "PBEsol": 3}}, "with pure p spin": {"all_electron_a_in_HSE06_MHz": 131, "VASP's_error_percent": {"HSE06": 14, "r²SCAN": -21, "PBEsol": 31}}, "VASP's_error_in_b_in_HSE06_percent": -1}}, "⁶⁹Ga": {"I": "3/2", "γ/2π_MHz/T": 10.248, "Q_barn": 0.171, "natural_abundance_percent": 60.108, "tests_on_radicals": {"with s-like spin": {"all_electron_a_in_HSE06_MHz": 1783, "VASP's_error_percent": {"HSE06": 1, "r²SCAN": -4, "PBEsol": 1}}, "with pure p spin": {"all_electron_a_in_HSE06_MHz": -310, "VASP's_error_percent": {"HSE06": 6, "r²SCAN": 39, "PBEsol": 2}}, "VASP's_error_in_b_in_HSE06_percent": 3}}}, "about_the_shells": "No symmetry was imposed on the runs. The approximate point group has those of the crystal's operations that keep the nearby atoms within 0.07 Å (0.2 Å in a flexible network, if its bonds match), and the main spins and their couplings within 15%, in HSE06 or on a mesh if one was run. Spins and tensors are averaged over it, since the supercell and its k-point often have less symmetry than the defect. Where they split like nuclei by more than that, the group found is too low. A shell is the nuclei of one element that lie about as far from the defect's middle and whose principal values match within about 5% of the largest, by symmetry or by chance. Its values are their mean, and its place, neighbours and axis are those of one of them. Only the defect's own atoms, those with the most spin and the most strongly coupled are given, and none that lies nearly as close to the defect's image in the next cell. The values are for one frozen structure, whose spin can be gathered on fewer atoms than ESR finds. A real centre that hops or tunnels between like distortions shows their average, and one on another of the host's sites may differ.", "approximate_point_group": "Cs", "shells": [{"nucleus": "¹⁴N", "count": 1, "role": "the defect's own", "place_Å": "0.80 -0.80 -0.80", "from_the_nearest_atom_with_the_most_spin_Å": 4.23, "neighbours": "3 Ga at 1.91 Å", "spin_on_each_atom": {"HSE06": 0.004, "DD-PBE0": 0.005, "r²SCAN": 0.005, "PBEsol": 0.007, "PBEsol on the mesh": 0.006}, "spin_in_its_sphere_in_HSE06": {"p": 0.002}, "isotropic_a_MHz": {"HSE06": 0.01, "DD-PBE0": 0.01, "r²SCAN": 0.2, "PBEsol": 0.07, "PBEsol on the mesh": -0.03}, "core's_part_of_a_in_HSE06_MHz": -0.19, "axial_b_MHz": {"HSE06": 0.22, "DD-PBE0": 0.26, "r²SCAN": 0.29, "PBEsol": 0.35, "PBEsol on the mesh": 0.17}, "principal_values_in_HSE06_MHz": [0.46, -0.22, -0.21], "axis_of_b_in_HSE06": "-0.70 -0.12 0.70", "quadrupole_coupling_eQVzz/h_MHz": {"HSE06": -3.53, "DD-PBE0": -3.43, "r²SCAN": -3.39, "PBEsol": -3.23, "PBEsol on the mesh": -3.2}, "η_in_HSE06": 0.03}, {"nucleus": "³¹P", "count": 1, "role": "the one with the most spin in HSE06", "place_Å": "-2.18 -0.54 2.19", "neighbours": "3 Ga at 2.34 to 2.36 Å", "spin_on_each_atom": {"HSE06": 0.626, "DD-PBE0": 0.556, "r²SCAN": 0.575, "PBEsol": 0.457, "PBEsol on the mesh": 0.466}, "spin_in_its_sphere_in_HSE06": {"s": 0.028, "p": 0.328, "d": -0.002}, "isotropic_a_MHz": {"HSE06": 467, "DD-PBE0": 393, "r²SCAN": 522, "PBEsol": 363, "PBEsol on the mesh": 371}, "axial_b_MHz": {"HSE06": 212, "DD-PBE0": 190, "r²SCAN": 193, "PBEsol": 155, "PBEsol on the mesh": 158}, "principal_values_in_HSE06_MHz": [890, 256, 254], "axis_of_b_in_HSE06": "0.57 0.60 -0.57"}, {"nucleus": "³¹P", "count": 2, "place_Å": "-2.06 1.99 -0.40", "from_the_nearest_atom_with_the_most_spin_Å": 3.62, "neighbours": "3 Ga at 2.31 to 2.34 Å", "spin_on_each_atom": {"HSE06": 0.051, "DD-PBE0": 0.06, "r²SCAN": 0.06, "PBEsol": 0.066, "PBEsol on the mesh": 0.068}, "spin_in_its_sphere_in_HSE06": {"s": 0.006, "p": 0.026}, "isotropic_a_MHz": {"HSE06": 127, "DD-PBE0": 123, "r²SCAN": 140, "PBEsol": 118, "PBEsol on the mesh": 125}, "axial_b_MHz": {"HSE06": 16.4, "DD-PBE0": 19.2, "r²SCAN": 18.8, "PBEsol": 20.5, "PBEsol on the mesh": 21.0}, "principal_values_in_HSE06_MHz": [160, 111, 110], "axis_of_b_in_HSE06": "-0.32 0.70 -0.64"}, {"nucleus": "³¹P", "count": 2, "place_Å": "-2.14 -3.27 4.87", "from_the_nearest_atom_with_the_most_spin_Å": 3.83, "neighbours": "4 Ga at 2.36 to 2.39 Å", "spin_on_each_atom": {"HSE06": 0.041, "DD-PBE0": 0.042, "r²SCAN": 0.043, "PBEsol": 0.043, "PBEsol on the mesh": 0.042}, "spin_in_its_sphere_in_HSE06": {"s": 0.003, "p": 0.024}, "isotropic_a_MHz": {"HSE06": 44.9, "DD-PBE0": 39.9, "r²SCAN": 51.9, "PBEsol": 39.4, "PBEsol on the mesh": 40.7}, "axial_b_MHz": {"HSE06": 16.2, "DD-PBE0": 16.6, "r²SCAN": 16.5, "PBEsol": 16.4, "PBEsol on the mesh": 15.9}, "principal_values_in_HSE06_MHz": [77.3, 29.2, 28.3], "axis_of_b_in_HSE06": "0.39 0.65 -0.65"}, {"nucleus": "³¹P", "count": 1, "place_Å": "-4.88 -0.55 4.88", "from_the_nearest_atom_with_the_most_spin_Å": 3.81, "neighbours": "4 Ga at 2.36 to 2.38 Å", "spin_on_each_atom": {"HSE06": 0.038, "DD-PBE0": 0.039, "r²SCAN": 0.04, "PBEsol": 0.04, "PBEsol on the mesh": 0.039}, "spin_in_its_sphere_in_HSE06": {"s": 0.002, "p": 0.023}, "isotropic_a_MHz": {"HSE06": 37.8, "DD-PBE0": 33.0, "r²SCAN": 43.9, "PBEsol": 32.9, "PBEsol on the mesh": 34.6}, "axial_b_MHz": {"HSE06": 15.4, "DD-PBE0": 15.8, "r²SCAN": 15.7, "PBEsol": 15.8, "PBEsol on the mesh": 15.2}, "principal_values_in_HSE06_MHz": [68.5, 22.8, 22.0], "axis_of_b_in_HSE06": "-0.65 -0.40 0.65"}, {"nucleus": "⁶⁹Ga", "count": 1, "place_Å": "-3.52 0.85 3.52", "from_the_nearest_atom_with_the_most_spin_Å": 2.34, "neighbours": "4 P at 2.34 to 2.38 Å", "spin_on_each_atom": {"HSE06": 0.007, "DD-PBE0": 0.008, "r²SCAN": 0.004, "PBEsol": 0.009, "PBEsol on the mesh": 0.009}, "spin_in_its_sphere_in_HSE06": {"s": -0.003, "p": -0.004, "d": 0.01}, "isotropic_a_MHz": {"HSE06": -51.0, "DD-PBE0": -42.3, "r²SCAN": -43.2, "PBEsol": -29.8, "PBEsol on the mesh": -30.2}, "axial_b_MHz": {"HSE06": 1.64, "DD-PBE0": 1.68, "r²SCAN": 1.19, "PBEsol": 1.7, "PBEsol on the mesh": 1.55}, "principal_values_in_HSE06_MHz": [-54.2, -51.0, -47.7]}, {"nucleus": "⁶⁹Ga", "count": 2, "place_Å": "1.82 3.41 0.87", "from_the_nearest_atom_with_the_most_spin_Å": 5.77, "neighbours": "4 P at 2.34 to 2.40 Å", "spin_on_each_atom": {"HSE06": 0.014, "DD-PBE0": 0.016, "r²SCAN": 0.016, "PBEsol": 0.017, "PBEsol on the mesh": 0.017}, "spin_in_its_sphere_in_HSE06": {"s": 0.003, "p": 0.01, "d": 0.002}, "isotropic_a_MHz": {"HSE06": 42.3, "DD-PBE0": 41.3, "r²SCAN": 42.9, "PBEsol": 40.2, "PBEsol on the mesh": 47.2}, "axial_b_MHz": {"HSE06": 4.66, "DD-PBE0": 5.11, "r²SCAN": 5.24, "PBEsol": 5.39, "PBEsol on the mesh": 5.27}, "principal_values_in_HSE06_MHz": [51.6, 38.0, 37.4], "axis_of_b_in_HSE06": "-0.53 -0.50 0.68"}, {"nucleus": "⁶⁹Ga", "count": 2, "place_Å": "-3.49 -1.88 0.76", "from_the_nearest_atom_with_the_most_spin_Å": 2.36, "neighbours": "4 P at 2.36 to 2.39 Å", "spin_on_each_atom": {"HSE06": 0.013, "DD-PBE0": 0.014, "r²SCAN": 0.01, "PBEsol": 0.015, "PBEsol on the mesh": 0.015}, "spin_in_its_sphere_in_HSE06": {"s": -0.002, "d": 0.01}, "isotropic_a_MHz": {"HSE06": -35.4, "DD-PBE0": -27.2, "r²SCAN": -28.9, "PBEsol": -15.3, "PBEsol on the mesh": -16.0}, "axial_b_MHz": {"HSE06": 3.33, "DD-PBE0": 3.24, "r²SCAN": 2.66, "PBEsol": 2.95, "PBEsol on the mesh": 3.13}, "principal_values_in_HSE06_MHz": [-40.4, -37.0, -28.7], "axis_of_b_in_HSE06": "0.54 0.54 0.64"}], "agreement_between_methods": {"about": "Each is against HSE06. The overlap is 1 − Σ|s − s′|/Σ(|s| + |s′|) over all atoms, and is 1 where their spins are the same. The counts and the mean are over the shells above that have a principal value of 5 MHz or more in HSE06, and the mean is of the changes' sizes, in the principal value whose axis lies nearest to that of HSE06's largest.", "DD-PBE0": {"overlap_of_the_atoms'_spins": 0.93, "shells_with_the_same_sign_of_a": "7 of 7", "same_strongest_shell": true, "mean_change_in_the_largest_principal_value_percent": 9}, "r²SCAN": {"overlap_of_the_atoms'_spins": 0.94, "shells_with_the_same_sign_of_a": "7 of 7", "same_strongest_shell": true, "mean_change_in_the_largest_principal_value_percent": 10}, "PBEsol": {"overlap_of_the_atoms'_spins": 0.84, "shells_with_the_same_sign_of_a": "7 of 7", "same_strongest_shell": true, "mean_change_in_the_largest_principal_value_percent": 19}}, "host_crystal": {"space_group": "F-43m", "primitive_cell_Å": ["2.7260 -2.7260 0.0000", "-2.7260 0.0000 -2.7260", "2.7260 2.7260 0.0000"], "supercell_matrix": [[-3, -6, -3], [-3, 0, 3], [-3, 0, -3]], "nearest_image_Å": 16.4}, "run_times": ["a rough start in PBEsol or PBEsol+U, an HSE06 relaxation, and the couplings in HSE06 and then in the three other methods, and in PBEsol on a mesh, in VASP (215 atoms): 11,735 s on 32 vCPUs (Intel Xeon)."]}